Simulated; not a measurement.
{"material": "amorphous Sn₅₁In₄₉ oxide", "family": "amorphous oxide semiconductors", "design": {"base": "Sn", "second": "In", "second_percent": 49, "third": null, "third_percent": 0, "fourth": null, "fourth_percent": 0}, "nominal_atomic_percent": {"In": 17.79, "O": 63.7, "Sn": 18.51}, "method": "One cell of this glass, which learned potentials quenched from the melt and DFT then relaxed. One cell's values scatter about the glass's. Springs kept the hot anions from pairing. So fast a quench leaves more disorder than a real glass has, and the composition may really crystallise or unmix. VASP then calculated the cells in r²SCAN+rVV10 at one k-point, without spin. A cell counts as relaxed if no force is over 0.15 eV/Å. A learned potential proposes how the ions follow a strain or a field, and directions in which it slides are pinned. That can leave one cell's modulus a fifth too high. The moduli are Voigt's averages, an upper bound. Neighbours are counted within 1.32 times the cation's usual distance to its three nearest anions, and their means are over the cations. The mean bond length averages each kind of bond's median. The formation energy is from the elements' crystals and molecules, whose runs had their own cutoff and k-meshes, with no correction. The electrons' responses are plain r²SCAN's. ε∞ is from our DFT code, by perturbation theory on a 3×3×3 mesh, with the cells as VASP had relaxed them. The ions' part of κ is VASP's, with Born charges from a finite field at one k-point. The spectrum is VASP's, of independent electrons on a 3×3×3 mesh, with the empty bands raised by HSE06's shift. Tauc's line is fitted where α is 30,000 to 200,000 per cm, and no gap is given where it ends well below the cells' lowest transitions. The index is at 633 nm, from our DFT code's ε∞, with that spectrum's dispersion.", "check_against_measurements": {"summary": "Against measurements on dense films and bulk glasses of oxides and oxynitrides, this method's mean error, and its root-mean-square error in a change, were: density 1% low and 5% (45 cases); Young's modulus 18% low and 21% (29 cases); index 1% high and 3% (34 cases); dielectric constant κ 3% low and 37% (76 cases); Tauc gap 13% low and 23% (31 cases, and 1 with no value). Over amorphous materials of all sorts, they were 1% high and 2% for 50 bond lengths, and 1% high and 13% for 53 coordination numbers. No formation energy or thermal conductivity was compared. Those cases had ε∞ from VASP's finite field at one k-point, so the index and κ with our DFT code's ε∞ haven't been compared with measurements.", "properties": {"density": {"bar": "met", "least_change_taken_as_resolved": "12%"}, "Young's modulus": {"bar": "missed, with an error in a change of 21% (23% among films), against a bar of 11% and 64% for predicting no change", "least_change_taken_as_resolved": "26%"}, "refractive index": {"bar": "missed, with an error in a change of 4.1% among films, against a bar of 3.5% and 19% for predicting no change", "least_change_taken_as_resolved": "7%"}, "dielectric constant κ": {"bar": "missed, with an error in a change of 37% (45% among films), against a bar of 15% and 90% for predicting no change", "least_change_taken_as_resolved": "57%"}, "mean bond length": {"bar": "missed, with an error in a change of 2.7% among films, against a bar of 2% and 22% for predicting no change", "least_change_taken_as_resolved": "4%"}, "mean coordination number": {"bar": "missed, with an error in a change of 13% (15% among films), against a bar of 10% and 69% for predicting no change", "least_change_taken_as_resolved": "17%"}}}, "atoms_in_the_cell": {"In": 18, "O": 65, "Sn": 19}, "density_g_per_cm3": 6.804, "youngs_modulus_gpa": 131.303, "mean_coordination": 5.73, "mean_bond_length_angstrom": 2.106, "formation_energy_ev_per_atom": -1.79, "static_dielectric_constant": 14.112, "refractive_index": 2.169, "bulk_modulus_gpa": 132.37, "shear_modulus_gpa": 49.189, "electronic_dielectric_constant": 4.437, "hse06_gap_between_levels_at_gamma_ev": 1.83, "failures": [], "structure_from_the_learned_potential": {"cubic_cell_side_angstrom": 10.957, "positions_angstrom": {"In": [[9.225, 4.055, 7.784], [4.66, 5.42, 2.369], [6.456, 4.555, 9.936], [10.377, 8.054, 9.46], [7.613, 3.448, 4.886], [2.572, 3.451, 0.827], [10.876, 2.061, 5.729], [3.939, 6.843, 10.053], [5.811, 0.605, 5.041], [7.635, 5.498, 2.361], [1.991, 8.424, 4.03], [8.609, 0.653, 2.773], [5.578, 2.482, 2.16], [10.178, 5.963, 4.709], [10.637, 9.579, 1.389], [5.415, 9.829, 7.841], [0.588, 0.217, 8.93], [2.692, 4.342, 4.557]], "O": [[2.87, 4.244, 6.705], [3.523, 8.755, 9.06], [4.625, 10.213, 0.899], [9.241, 8.647, 0.064], [7.113, 1.307, 0.973], [5.93, 6.56, 10.171], [6.097, 4.279, 1.012], [6.511, 5.081, 7.591], [5.955, 7.015, 2.191], [8.427, 7.043, 8.774], [2.749, 6.279, 3.196], [0.141, 3.966, 6.742], [3.267, 5.44, 0.578], [10.011, 1.648, 8.964], [4.155, 8.537, 3.802], [0.808, 9.516, 10.375], [8.928, 6.947, 3.267], [2.153, 3.234, 9.661], [2.412, 0.526, 9.861], [7.676, 0.765, 9.427], [5.898, 2.676, 5.832], [1.922, 10.499, 4.563], [5.028, 0.328, 9.342], [0.394, 6.72, 10.817], [4.468, 0.935, 3.303], [8.376, 5.98, 0.437], [5.582, 7.802, 7.139], [7.134, 1.684, 3.716], [6.332, 4.339, 3.475], [9.886, 0.075, 5.992], [4.562, 5.31, 5.237], [9.844, 9.897, 8.294], [1.145, 1.417, 7.281], [1.536, 9.825, 7.204], [4.162, 2.165, 0.432], [0.692, 4.761, 1.407], [9.408, 9.768, 3.201], [3.132, 7.995, 0.707], [0.749, 8.036, 2.369], [10.702, 4.791, 9.113], [8.737, 5.406, 6.179], [2.158, 2.088, 4.828], [6.757, 7.112, 4.94], [2.879, 7.577, 5.88], [8.283, 3.647, 9.642], [3.84, 1.843, 7.37], [4.325, 10.408, 6.112], [0.192, 7.871, 5.039], [10.17, 1.801, 3.778], [6.624, 9.809, 3.744], [9.092, 4.327, 3.521], [4.853, 3.656, 8.967], [6.629, 9.202, 9.442], [8.673, 8.368, 6.094], [3.669, 3.633, 2.776], [6.969, 10.828, 6.717], [9.742, 0.557, 0.985], [0.661, 4.532, 4.157], [9.6, 3.329, 0.943], [0.283, 7.561, 7.674], [1.877, 10.458, 1.789], [8.745, 2.425, 6.522], [1.371, 2.24, 2.036], [2.544, 6.167, 8.622], [6.981, 9.208, 1.055]], "Sn": [[4.871, 3.927, 6.938], [8.619, 0.56, 7.598], [10.125, 5.096, 0.003], [3.812, 1.933, 9.385], [10.542, 9.172, 6.454], [2.763, 9.879, 0.044], [2.452, 0.905, 3.129], [1.738, 6.61, 1.422], [10.75, 3.368, 2.706], [5.402, 8.961, 2.307], [6.361, 10.76, 10.73], [1.518, 4.375, 8.163], [8.126, 8.522, 4.144], [7.516, 7.761, 10.542], [4.788, 7.3, 5.319], [2.648, 0.563, 6.285], [8.85, 1.867, 10.648], [2.251, 7.964, 7.696], [7.445, 6.831, 6.98]]}}, "structure_relaxed_by_dft": {"cubic_cell_side_angstrom": 10.938, "positions_angstrom": {"In": [[9.189, 4.059, 7.774], [4.654, 5.419, 2.358], [6.435, 4.545, 9.925], [10.355, 8.049, 9.435], [7.589, 3.451, 4.883], [2.571, 3.443, 0.823], [10.854, 2.076, 5.711], [3.936, 6.83, 10.034], [5.797, 0.602, 5.036], [7.625, 5.481, 2.359], [1.981, 8.409, 4.021], [8.589, 0.646, 2.767], [5.576, 2.481, 2.164], [10.174, 5.937, 4.713], [10.63, 9.571, 1.387], [5.398, 9.816, 7.829], [0.586, 0.233, 8.923], [2.69, 4.326, 4.552]], "O": [[2.857, 4.205, 6.697], [3.515, 8.743, 9.049], [4.617, 10.199, 0.889], [9.232, 8.627, 0.076], [7.104, 1.32, 0.965], [5.923, 6.549, 10.162], [6.1, 4.271, 1.019], [6.503, 5.076, 7.585], [5.953, 7.019, 2.174], [8.415, 7.029, 8.76], [2.748, 6.262, 3.2], [0.126, 3.992, 6.719], [3.267, 5.428, 0.57], [9.999, 1.665, 8.948], [4.141, 8.522, 3.786], [0.814, 9.495, 10.345], [8.921, 6.918, 3.267], [2.137, 3.221, 9.649], [2.413, 0.533, 9.85], [7.684, 0.733, 9.414], [5.886, 2.662, 5.838], [1.903, 10.481, 4.555], [5.034, 0.341, 9.322], [0.418, 6.718, 10.783], [4.463, 0.913, 3.29], [8.37, 5.968, 0.436], [5.559, 7.786, 7.135], [7.118, 1.685, 3.71], [6.307, 4.352, 3.49], [9.866, 0.08, 5.963], [4.551, 5.308, 5.26], [9.825, 9.885, 8.274], [1.133, 1.427, 7.266], [1.536, 9.812, 7.198], [4.171, 2.163, 0.434], [0.692, 4.767, 1.42], [9.395, 9.747, 3.195], [3.144, 7.981, 0.717], [0.737, 8.016, 2.364], [10.675, 4.759, 9.113], [8.706, 5.394, 6.158], [2.16, 2.083, 4.813], [6.742, 7.1, 4.928], [2.867, 7.564, 5.872], [8.231, 3.609, 9.607], [3.835, 1.812, 7.36], [4.312, 10.372, 6.091], [0.187, 7.853, 5.023], [10.16, 1.777, 3.76], [6.609, 9.792, 3.757], [9.077, 4.3, 3.507], [4.826, 3.663, 8.949], [6.603, 9.173, 9.435], [8.655, 8.356, 6.087], [3.664, 3.62, 2.769], [6.952, 10.808, 6.705], [9.736, 0.563, 0.977], [0.664, 4.502, 4.146], [9.599, 3.33, 0.922], [0.276, 7.536, 7.649], [1.873, 10.432, 1.782], [8.726, 2.422, 6.51], [1.366, 2.225, 2.018], [2.543, 6.148, 8.599], [6.986, 9.217, 1.07]], "Sn": [[4.864, 3.934, 6.925], [8.602, 0.561, 7.575], [10.127, 5.109, 0.016], [3.808, 1.931, 9.371], [10.527, 9.164, 6.432], [2.763, 9.858, 0.034], [2.449, 0.898, 3.116], [1.744, 6.603, 1.423], [10.729, 3.348, 2.691], [5.394, 8.961, 2.304], [6.354, 10.744, 10.713], [1.506, 4.363, 8.149], [8.116, 8.497, 4.131], [7.503, 7.751, 10.54], [4.774, 7.295, 5.308], [2.639, 0.562, 6.272], [8.832, 1.869, 10.626], [2.239, 7.949, 7.686], [7.427, 6.827, 6.969]]}}, "run_times": ["r²SCAN response to a field in our DFT code, 4 runs (99 to 102 atoms): 29 to 30 s each on one H100."]}